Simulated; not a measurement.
{"formula": "SrRu3O12", "space_group": "R3c", "property": "a calculation that gave no result", "of": {"calculation": "the phonons' Boltzmann equation", "settings": {"functional": "r2SCAN", "temperature": 300, "grain": 100}}, "method": {"name": "the phonons' Boltzmann equation, for the crystal as relaxed in r²SCAN", "program": "dft"}, "notes": ["The remaining notes are on the crystal's structure and ground state.", "Without a U, r²SCAN can turn an insulating oxide or halide with moments into a metal.", "r²SCAN can give a metal moments that are too large, or that the real one lacks, and can choose the wrong order."], "caution": "The crystal's structure or ground state is in some doubt; see the notes after the results.", "structure": {"cell": {"a": 8.785, "c": 28.5}, "sites": [["Sr", "6a", 0, 0, 0], ["Ru", "18b", 0.0139, 0.3632, 0.2738], ["O", "18b", 0.0176, 0.4733, 0.3241], ["O", "18b", 0.0773, 0.2325, 0.5619], ["O", "18b", 0.0867, 0.5354, 0.9501], ["O", "18b", 0.0962, 0.5402, 0.5977]], "relaxed_in": "r²SCAN", "starting_structure": "a calculated one from the Alexandria database"}, "ground_state": {"method": "r²SCAN", "program": "dft", "energy_above_hull_meV_per_atom": 127, "magnetic_order": "ferromagnetic", "kind_of_order_is_decided_in_this_method": false}, "notes_on_the_results": {"notes": ["The conductivity isn't settled, since in 3 of the 24 pairs of displaced supercells the electrons settled with other magnetic moments than the crystal's at rest. The supercells have other k-points and another smearing than the ground state, which can change a metal's moments too.", "The remaining notes are on the crystal's structure and ground state.", "The magnetic order is undecided, since the lowest states are too close to rank with confidence.", "The ground state's Fermi level lies about 0.2 eV above a gap of about 2.5 eV, with 4 electrons between them for every 32 atoms."]}, "run_times": {"this_calculation": ["Drawing of randomly displaced supercells: 3 s on 4 vCPUs (AMD EPYC).", "r²SCAN single point, 50 runs (spin-polarised): from 2.0 min (96 atoms, 12 k-points) to 8.2 min (160 atoms, 12 k-points) on 16 vCPUs, summing to 3.9 h.", "r²SCAN single point, 2 runs (160 atoms, 24 k-points, spin-polarised): 8.2 to 8.6 min each on 32 vCPUs (AMD EPYC).", "Together these used 72 vCPU-hours."]}}